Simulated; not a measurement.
{"formula": "CaSiP2", "space_group": "P4_12_12", "property": "surface energy and band edges", "of": {"face": "(1 0 2)", "terminations": ["Si (out of Ca3Si), with half a plane of P at 0.50 Å, P at 0.58 Å, P at 0.84 Å, Ca (out of CaP2) at 1.29 Å, Ca at 1.40 Å, Ca2Si (out of Ca2Si3) at 1.55 Å and P at 1.73 Å beneath it as cut", "2 Si (out of Ca2Si3), with 2 P (out of CaP2) at 0.35 Å, Si at 0.47 Å, half a plane of P at 1.09 Å, P at 1.22 Å, P at 1.35 Å, 3 Ca (out of Ca3Si) at 1.71 Å and Ca3Si at 1.98 Å beneath it as cut"]}, "method": {"name": "r²SCAN on a slab", "program": "dft"}, "notes": ["The cut isn't flat, but goes round some atoms.", "The cut breaks 13.0 Ca–P (2.91 to 3.17 Å) and 2.8 Si–P (2.23 to 2.27 Å) bonds per nm², for the two new faces together.", "The slab's two sides differ, so its energy and stress are their means, and any pair of numbers is in the order of the terminations.", "The slab is bare and stoichiometric. A learned potential (PET-OMat) chose its cut.", "The remaining notes are on the crystal's structure and ground state.", "The gap in r²SCAN is typically 20 to 30% too narrow, by our tests."], "caution": "Some of these results are doubtful; see the notes after them.", "values": {"mean_surface_energy_J_per_m2": null, "ionisation_energy_eV": null, "electron_affinity_eV": null}, "structure": {"cell": {"a": 7.185, "c": 26.24}, "sites": [["Ca", "8b", 0.1229, 0.1544, 0.0689], ["Ca", "8b", 0.1286, 0.3444, 0.6858], ["Si", "8b", 0.1148, 0.627, 0.7943], ["Si", "8b", 0.1157, 0.124, 0.8], ["P", "4a", 0.3653, 0.3653, 0], ["P", "4a", 0.8831, 0.8831, 0], ["P", "8b", 0.0668, 0.8688, 0.8482], ["P", "8b", 0.072, 0.3821, 0.8474], ["P", "8b", 0.1132, 0.6324, 0.4917]], "relaxed_in": "r²SCAN", "starting_structure": "a calculated one from the Materials Project", "slab": {"atoms": 192, "thickness_A": 18.9, "surface_cell": {"a": 7.18, "b": 29.92, "gamma": 90.0}}}, "ground_state": {"method": "r²SCAN", "program": "dft", "energy_above_hull_meV_per_atom": 14, "magnetic_order": "none"}, "notes_on_the_results": {"notes": ["As cut, the slab has an electric field inside, from a polar cut or from charge that passes between its sides, and it wasn't relaxed. Another termination of this face needn't have one. Such a field tilts a slab's levels, and makes its energy depend on its thickness. So its figures are unreliable, and none is given as a value.", "The remaining notes are on the crystal's structure and ground state.", "An estimate puts this formula's other structure higher. It rests on a stored DFT result in the DFT code's r²SCAN+rVV10, shifted by a fit to the scale of the DFT code's r²SCAN. Only the shift depends on a structure that a learned potential relaxed."], "on_the_method": {"known_error": "None applies, since it gives no value."}}, "run_times": {"this_property": ["The learned potential PET-OMat, first guess at the structure, which DFT may not use (64 atoms): 10 s on 4 vCPUs (AMD EPYC).", "The learned potential PET-OMat, screening and relaxations of candidate slabs, 4 runs: from 3.7 min (at most 128 atoms, 1 face) to 8.2 min (at most 200 atoms, 5 faces) on 16 vCPUs (AMD EPYC), summing to 22 min.", "r²SCAN relaxation in a fixed cell, 3 runs (cell with vacuum): from 4 s (64 atoms, 9 k-points, 4 steps) to 19 s (128 atoms, 12 k-points, 9 steps) on one H100 GPU, summing to 31 s.", "r²SCAN relaxation in a fixed cell (128 atoms, 3 k-points, cell with vacuum, 12 steps): 4.6 min on 16 vCPUs (AMD EPYC).", "r²SCAN single point, 3 runs (64 atoms): from 29 s (9 k-points) to 2.8 min (9 k-points, cell with vacuum) on 4 vCPUs, summing to 5.9 min.", "r²SCAN single point, 2 runs: 7 s (128 atoms, 8 k-points, cell with vacuum) and 8 s (64 atoms, 176 k-points) on one H100 GPU.", "r²SCAN single point (128 atoms, 16 k-points, cell with vacuum): 5.6 min on 16 vCPUs (AMD EPYC).", "r²SCAN relaxation in a fixed cell, 4 runs (cell with vacuum): from 2.3 min (128 atoms, 9 k-points, 4 steps) to 26 min (192 atoms, 12 k-points, 8 steps) on 16 vCPUs, summing to 36 min.", "r²SCAN single point, 11 runs: from 13 s (64 atoms, 4 k-points, cell with vacuum) to 14 min (192 atoms, 16 k-points, cell with vacuum) on 16 vCPUs, summing to 62 min.", "r²SCAN single point with band energies, 5 runs: from 15 s (64 atoms, 9 k-points, bands at 1 k-point) to 28 min (192 atoms, 16 k-points, bands at 11 k-points, cell with vacuum) on 16 vCPUs (Intel Xeon), summing to 50 min.", "HSE06 single point with band energies (64 atoms, 9 k-points, bands at 2 k-points): 74 s on 32 vCPUs (Intel Xeon).", "HSE06 single point, 2 runs (cell with vacuum): 1.7 min (64 atoms, 4 k-points) and 20 min (128 atoms, 3 k-points) on 16 vCPUs.", "Together these used 55 vCPU-hours and 45 s of an H100.", "These runs were for 5 cuts of its faces together."]}}